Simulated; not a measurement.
{"formula": "FeS2", "space_group": "Pa-3", "property": "the electronic and static permittivities, Born charges and optical vibrations at Γ", "method": {"name": "the dielectric response, starting from the crystal as relaxed in HSE06+D3", "program": "our DFT code", "run_in": "HSE06+D3", "as_run": ["Our DFT code calculated the response to a field and the vibrations at Γ by perturbation theory in HSE06+D3, for the relaxed crystal. The force constants come from a coarser k-mesh than usual, and are corrected by the change that r²SCAN shows between the two."], "by_quantity": ["birefringence: HSE06+D3, of the electrons alone, at long wavelengths; in size", "refractive index: HSE06+D3, of the electrons alone, at long wavelengths"], "in_general": "Perturbation theory gives the electronic permittivity and, except in most magnets, the Born charges. Where it can't take the ground state's functional, another stands in. Harmonic vibrations give the ions' part. Against measurements, r²SCAN's electronic permittivity was typically 5% off (HSE06's 2%), at worst 31% high or 66% low, and the top frequency 3%. Across 120 crystals, r²SCAN's static permittivity was typically 4% off below 20, and 21% above. Our DFT code gives the electrons' response and force constants. A repeat uses VASP. Our own scripts take slopes where runs give only forces or Berry phases, impose symmetry and sum rules, find the modes, and apply Gonze and Lee's formulas."}, "notes": ["Our DFT code calculated the response to a field and the vibrations at Γ by perturbation theory in HSE06+D3, for the relaxed crystal. The force constants come from a coarser k-mesh than usual, and are corrected by the change that r²SCAN shows between the two."], "values": {"electronic_permittivity": 9.89, "static_permittivity": 10.9, "refractive_index": 3.145, "birefringence": 0, "lowest_optical_vibration_at_Γ_in_cm⁻¹": 228, "highest_vibration_at_Γ_without_the_longitudinal_shift_in_cm⁻¹": 528, "highest_vibration_at_Γ_with_the_longitudinal_shift_in_cm⁻¹": 528}, "structure": {"cell": {"a": 5.349}, "sites": [["Fe", "4a", 0, 0, 0], ["S", "8c", 0.3875, 0.3875, 0.3875]], "relaxed_in": "HSE06+D3", "starting_structure": "a measured one from the Crystallography Open Database"}, "notes_on_the_results": {"notes": ["Electronic permittivity ε∞, with the ions held: 9.89. Well below the gap and above the vibrations, the mean gives a refractive index of 3.145.", "Born charges in e, as means over directions: Fe −2.05 (principal values −2.41, −1.87 and −1.87), S +1.02 (principal values +0.83, +0.83 and +1.41).", "Static permittivity, with the ions free and the cell held: 10.9. Of the 1.05 that the ions add to the mean, 0.78 comes from the vibration at 448 cm⁻¹ (kinetic energy 52% Fe and 48% S), 0.15 from that at 371 cm⁻¹ (76% S and 24% Fe) and 0.10 from that at 319 cm⁻¹ (89% Fe and 11% S). The polar vibrations' mean frequency, weighted by what each adds and taken over inverse squares, is 416 cm⁻¹.", "Optical vibrations at Γ, without the longitudinal shift, in cm⁻¹: 228, 230* (×3), 254 (×2), 319* (×3), 363, 371* (×3), 379 (×2), 387 (×3), 391 (×3), 401* (×3), 411 (×2), 448* (×3), 491, 528 (×3). Those marked * are infrared-active. The lowest one's kinetic energy is 62% Fe and 38% S, and the highest one's 100% S. With the field that a long polar wave brings, the polar vibrations reach 466 cm⁻¹ at most, so the highest frequency is still the 528 of one that isn't polar."]}, "run_times": {"this_calculation": ["Our DFT code, HSE06+D3 DFPT Γ-point phonons with their ground state (12 atoms, 54 k-points): 6.2 min on 16 vCPUs (Intel Xeon).", "Our DFT code, r²SCAN DFPT Γ-point phonons with their ground state, 2 runs (12 atoms): 34 s (54 k-points) and 74 s (128 k-points) on 16 vCPUs (Intel Xeon).", "Our DFT code, HSE06 single point (12 atoms, 54 k-points): 25 s on 16 vCPUs (Intel Xeon).", "Our DFT code, HSE06 DFPT permittivity and Born charges with their ground state (12 atoms, 54 k-points): 3.0 min on 16 vCPUs (Intel Xeon).", "Together these used 3.0 vCPU-hours."]}}